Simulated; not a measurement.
{"formula": "ZnSnF4", "space_group": "P-1", "property": "Seebeck coefficient against doping and temperature", "of": {"carriers": "electrons"}, "method": {"name": "Boltzmann equation at a constant relaxation time, on r²SCAN's bands with spin–orbit coupling", "program": "The DFT code and BoltzTraP2 26.3.1", "known_error": "In our only tests with gaps over 1 eV in r²SCAN, on three oxides and TiCoSb, whose gaps reach 2.2 eV, it fell short of all 14 measured coefficients, typically by a third."}, "notes": ["BoltzTraP2 interpolated the bands from 290 k-points that symmetry leaves distinct, and misses further points near the edges by about 1 meV.", "Each mass is that of one parabolic band with as many electrons and the same conductivity or Seebeck coefficient.", "The values without an axis are for grains of all orientations side by side. In so low a symmetry the axes are the conductivity's principal ones, which are found anew at each doping and temperature.", "While one sign of carrier conducts, the coefficient depends on how the relaxation time changes with energy, and not on its length. The second set of values has scattering in proportion to the density of states, which in doped crystals missed measurements by more, nearly always falling short, and sometimes had the wrong sign.", "Doping only moves the Fermi level in the static crystal's bands, which is crude at 10²¹ per cm³. Phonon drag and polarons are left out, and whether the crystal can be so doped or so heated isn't calculated.", "The remaining notes are on the crystal's structure and ground state.", "The gap of a halide in r²SCAN is typically 25 to 35% too narrow, by our tests."], "values": {"net_doping_per_cm3": [1e+18, 1e+19, 1e+20, 1e+21], "seebeck_coefficient_microvolt_per_K": {"300 K": [-453, -258, -94, -32], "600 K": [-541, -344, -160, -63], "900 K": [-597, -400, -211, -93]}, "seebeck_coefficient_with_scattering_by_density_of_states_microvolt_per_K": {"300 K": [-406, -216, -67, 39], "600 K": [-495, -299, -122, 24], "900 K": [-544, -347, -158, 5]}, "seebeck_coefficient_by_axis_microvolt_per_K": {"best conducting": {"300 K": [-450, -256, -91, -25], "600 K": [-536, -340, -155, -61], "900 K": [-588, -390, -201, -107]}, "second": {"300 K": [-453, -259, -95, -45], "600 K": [-542, -345, -161, -76], "900 K": [-596, -399, -211, -89]}, "third": {"300 K": [-458, -263, -98, -27], "600 K": [-549, -352, -168, -51], "900 K": [-615, -418, -229, -78]}}, "conductivity_over_relaxation_time_1e18_per_ohm_m_s": {"300 K": [0.04, 0.4, 4.0, 33], "600 K": [0.04, 0.4, 3.9, 32], "900 K": [0.039, 0.39, 3.8, 30]}, "conductivity_over_relaxation_time_by_axis_1e18_per_ohm_m_s": {"best conducting": {"300 K": [0.059, 0.59, 5.7, 41], "600 K": [0.057, 0.57, 5.5, 39], "900 K": [0.053, 0.53, 5.1, 37]}, "second": {"300 K": [0.033, 0.33, 3.3, 32], "600 K": [0.033, 0.33, 3.3, 31], "900 K": [0.032, 0.32, 3.1, 29]}, "third": {"300 K": [0.029, 0.29, 3.0, 27], "600 K": [0.03, 0.3, 3.1, 25], "900 K": [0.031, 0.31, 3.1, 23]}}, "fermi_level_above_the_conduction_band_bottom_eV": {"300 K": [-0.07, -0.01, 0.1, 0.45], "600 K": [-0.2, -0.07, 0.08, 0.42], "900 K": [-0.34, -0.16, 0.04, 0.39]}, "conductivity_mass_in_electron_masses": {"300 K": [0.7, 0.7, 0.7, 0.84], "600 K": [0.71, 0.71, 0.71, 0.88], "900 K": [0.73, 0.73, 0.74, 0.95]}, "seebeck_mass_in_electron_masses": {"300 K": [0.73, 0.73, 0.72, 1.1], "600 K": [0.72, 0.72, 0.72, 1.1], "900 K": [0.75, 0.75, 0.76, 1.1]}, "highest_power_factor_over_relaxation_time_1e10_W_per_m_K2_s": {"300 K": 3.7, "600 K": 13, "900 K": 26}, "doping_at_that_power_factor_per_cm3": {"300 K": 5e+19, "600 K": 1e+21, "900 K": 1e+21}, "seebeck_coefficient_at_that_power_factor_microvolt_per_K": {"300 K": -136, "600 K": -63, "900 K": -93}, "with_a_coefficient_of_at_least_100_microvolt_per_K": {"highest_power_factor_over_relaxation_time_1e10_W_per_m_K2_s": {"600 K": 10, "900 K": 24}, "doping_at_that_power_factor_per_cm3": {"600 K": 1e+20, "900 K": 7e+20}, "seebeck_coefficient_at_that_power_factor_microvolt_per_K": {"600 K": -134, "900 K": -100}}, "gap_of_these_bands_eV": 3.5}, "structure": {"cell": {"a": 5.021, "b": 5.444, "c": 6.663, "alpha": 72.8, "beta": 70.86, "gamma": 89.57}, "sites": [["Zn", "1a", 0, 0, 0], ["Zn", "1e", 0.5, 0.5, 0], ["Sn", "2i", 0.2309, 0.7327, 0.5659], ["F", "2i", 0.0203, 0.9731, 0.3089], ["F", "2i", 0.1816, 0.4533, 0.3058], ["F", "2i", 0.236, 0.3486, 0.88], ["F", "2i", 0.3481, 0.829, 0.8787]], "relaxed_in": "r²SCAN", "starting_structure": "a calculated one from the Alexandria database"}, "ground_state": {"method": "r²SCAN", "program": "dft", "energy_above_hull_meV_per_atom": 19, "magnetic_order": "none"}, "notes_on_the_results": {"notes": ["The bands have a gap of 3.50 eV, against a gap of 3.52 eV without spin–orbit coupling.", "Within 0.3 eV of their bottom, the conduction bands have minima at the zone-boundary point k = (0, 0, 0.5) (one valley). Here k is in the reciprocal axes of the conventional cell. Valleys with a barrier of under 15 meV between them count as one.", "The highest power factor is sought among the dopings of 10¹⁷ to 10²¹ per cm³ that give the coefficient the carriers' own sign, and leave the Fermi level within 0.5 eV of the gap. At 600 and 900 K it is still rising at one of those limits. At 600 and 900 K its coefficient is under 100 μV/K in size, so the carriers' own conduction of heat would leave a poor thermoelectric."]}, "run_times": {"this_property": ["r²SCAN+SOC single point with band energies, 3 runs (12 atoms, 60 k-points): from 13 s (bands at 7 k-points) to 45 s (bands at 179 k-points) on 16 vCPUs (Intel Xeon), summing to 94 s.", "BoltzTraP2, band interpolation and Boltzmann transport (12 atoms, 4 bands, 290 irreducible k-points): 8 s on 4 vCPUs (Intel Xeon).", "BoltzTraP2, band interpolation and search for valleys (12 atoms, 4 bands, 290 irreducible k-points): 5 s on 4 vCPUs (Intel Xeon).", "Together these used 26 vCPU-minutes."]}}